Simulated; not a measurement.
{"material": "amorphous Al₄₇La₂₈Zr₁₉Hf₆ oxynitride with 39% N", "family": "amorphous high-κ oxides", "design": {"base": "Al", "second": "Zr", "second_percent": 19, "third": "Hf", "third_percent": 6, "fourth": "La", "fourth_percent": 28, "nitrogen": 39}, "nominal_atomic_percent": {"Al": 19.92, "Hf": 2.54, "La": 11.87, "N": 22.47, "O": 35.15, "Zr": 8.05}, "method": "One cell of this glass, which learned potentials quenched from the melt and DFT then relaxed. One cell's values scatter about the glass's. Springs kept the hot anions from pairing. So fast a quench leaves more disorder than a real glass has, and the composition may really crystallise or unmix. VASP then calculated the cells in r²SCAN+rVV10 at one k-point, without spin. A cell counts as relaxed if no force is over 0.15 eV/Å. A learned potential proposes how the ions follow a strain or a field, and directions in which it slides are pinned. That can leave one cell's modulus a fifth too high. The moduli are Voigt's averages, an upper bound. Neighbours are counted within 1.32 times the cation's usual distance to its three nearest anions, and their means are over the cations. The mean bond length averages each kind of bond's median. The formation energy is from the elements' crystals and molecules, whose runs had their own cutoff and k-meshes, with no correction. The electrons' responses are plain r²SCAN's. The spectrum is of independent electrons on a finer mesh, with the empty bands raised by HSE06's shift. Tauc's line is fitted where α is 30,000 to 200,000 per cm, and no gap is given where it ends well below the cells' lowest transitions. The index is at 633 nm, from ε∞ in a finite field, with that spectrum's dispersion.", "check_against_measurements": {"summary": "Against measurements on dense films and bulk glasses of oxides and oxynitrides, this method's mean error, and its root-mean-square error in a change, were: density 1% low and 5% (45 cases); Young's modulus 18% low and 21% (29 cases); index 1% high and 3% (34 cases); dielectric constant κ 3% low and 37% (76 cases); Tauc gap 13% low and 23% (31 cases, and 1 with no value). Over amorphous materials of all sorts, they were 1% high and 2% for 50 bond lengths, and 1% high and 13% for 53 coordination numbers. No formation energy or thermal conductivity was compared.", "properties": {"density": {"bar": "met", "least_change_taken_as_resolved": "12%"}, "Young's modulus": {"bar": "missed, with an error in a change of 21% (23% among films), against a bar of 11% and 64% for predicting no change", "least_change_taken_as_resolved": "26%"}, "refractive index": {"bar": "missed, with an error in a change of 4.1% among films, against a bar of 3.5% and 19% for predicting no change", "least_change_taken_as_resolved": "7%"}, "dielectric constant κ": {"bar": "missed, with an error in a change of 37% (45% among films), against a bar of 15% and 90% for predicting no change", "least_change_taken_as_resolved": "57%"}, "Tauc gap": {"bar": "missed, with an error in a change of 23%, against a bar of 9% and 39% for predicting no change", "least_change_taken_as_resolved": "26%"}, "mean bond length": {"bar": "missed, with an error in a change of 2.7% among films, against a bar of 2% and 22% for predicting no change", "least_change_taken_as_resolved": "4%"}, "mean coordination number": {"bar": "missed, with an error in a change of 13% (15% among films), against a bar of 10% and 69% for predicting no change", "least_change_taken_as_resolved": "17%"}}}, "atoms_in_the_cell": {"Al": 19, "Hf": 3, "La": 12, "N": 23, "O": 34, "Zr": 8}, "density_g_per_cm3": 5.26, "youngs_modulus_gpa": 117.114, "mean_coordination": 5.238, "mean_bond_length_angstrom": 2.177, "formation_energy_ev_per_atom": -2.655, "bulk_modulus_gpa": 105.853, "shear_modulus_gpa": 44.51, "failures": [], "structure_from_the_learned_potential": {"cubic_cell_side_angstrom": 11.112, "positions_angstrom": {"Al": [[5.837, 4.364, 2.665], [3.702, 2.863, 3.776], [3.432, 1.095, 9.586], [5.643, 10.152, 8.518], [7.226, 5.694, 4.948], [10.423, 6.72, 9.409], [10.091, 1.921, 6.844], [8.141, 10.855, 7.634], [5.793, 1.918, 8.121], [8.998, 7.328, 6.335], [6.663, 2.629, 0.221], [5.244, 1.28, 1.902], [3.405, 3.277, 0.979], [4.136, 6.196, 0.85], [1.095, 2.733, 3.862], [9.246, 7.819, 3.621], [7.961, 8.355, 9.111], [7.895, 11.062, 10.606], [2.419, 0.791, 1.416]], "Hf": [[3.37, 8.163, 6.634], [5.141, 6.977, 8.86], [4.017, 6.565, 4.047]], "La": [[7.865, 6.361, 0.742], [4.137, 4.415, 6.697], [9.228, 3.167, 2.455], [2.091, 0.985, 6.706], [2.258, 9.301, 9.991], [6.946, 1.567, 5.212], [0.385, 5.363, 6.007], [10.462, 9.02, 0.907], [7.596, 4.523, 8.419], [5.387, 9.349, 0.593], [1.115, 5.819, 1.949], [10.846, 9.528, 7.297]], "N": [[3.999, 10.978, 1.966], [4.386, 8.578, 4.729], [8.324, 8.871, 7.313], [4.183, 7.408, 10.578], [7.464, 8.78, 1.527], [10.478, 7.511, 5.076], [2.9, 4.9, 0.323], [0.814, 10.306, 5.128], [6.911, 9.675, 9.81], [7.773, 7.494, 4.645], [9.187, 0.463, 6.245], [7.411, 4.342, 3.679], [2.264, 6.789, 5.121], [5.205, 8.631, 7.53], [6.414, 0.33, 7.454], [1.189, 10.81, 0.597], [5.24, 3.072, 1.361], [2.461, 2.479, 2.448], [6.783, 0.755, 0.908], [4.366, 4.543, 3.845], [6.498, 10.361, 4.227], [1.406, 4.392, 8.297], [3.282, 6.577, 7.893]], "O": [[9.663, 6.814, 2.171], [7.919, 3.809, 0.609], [6.58, 2.476, 9.59], [3.17, 1.815, 0.011], [2.072, 9.315, 7.522], [3.865, 0.242, 5.691], [8.521, 1.215, 3.482], [0.884, 6.905, 10.273], [8.903, 0.339, 9.162], [5.252, 4.99, 8.656], [9.342, 10.998, 0.566], [9.559, 3.463, 7.473], [3.267, 6.896, 2.226], [11.073, 1.62, 3.025], [5.709, 5.864, 1.608], [0.1, 2.147, 5.484], [4.019, 2.05, 8.234], [11.109, 9.646, 9.556], [9.752, 5.127, 9.746], [1.908, 0.418, 9.138], [0.924, 8.087, 2.398], [0.316, 4.357, 3.674], [10.984, 2.531, 10.847], [7.146, 6.77, 9.309], [9.623, 9.64, 3.306], [10.425, 7.003, 7.665], [4.364, 10.689, 9.664], [6.183, 3.144, 6.87], [5.581, 6.239, 5.609], [5.074, 1.664, 3.703], [9.284, 7.804, 10.219], [11.102, 1.577, 8.239], [8.298, 5.675, 6.421], [2.533, 2.882, 5.141]], "Zr": [[1.036, 8.419, 4.32], [7.808, 10.497, 2.493], [10.897, 3.515, 9.124], [6.394, 8.701, 5.57], [2.37, 5.688, 9.536], [10.349, 0.332, 4.373], [4.421, 10.548, 4.029], [11.062, 0.569, 10.267]]}}, "structure_relaxed_by_dft": {"cubic_cell_side_angstrom": 11.082, "positions_angstrom": {"Al": [[5.83, 4.347, 2.661], [3.691, 2.861, 3.791], [3.413, 1.124, 9.559], [5.624, 10.13, 8.484], [7.229, 5.678, 4.934], [10.388, 6.704, 9.405], [10.064, 1.92, 6.816], [8.116, 10.825, 7.593], [5.764, 1.917, 8.075], [8.968, 7.305, 6.325], [6.634, 2.616, 0.207], [5.215, 1.279, 1.886], [3.389, 3.271, 0.992], [4.122, 6.183, 0.851], [1.088, 2.724, 3.856], [9.271, 7.784, 3.633], [7.949, 8.333, 9.088], [7.851, 11.021, 10.57], [2.388, 0.796, 1.423]], "Hf": [[3.364, 8.143, 6.623], [5.148, 6.963, 8.842], [4.027, 6.547, 4.035]], "La": [[7.848, 6.354, 0.777], [4.099, 4.407, 6.694], [9.214, 3.143, 2.391], [2.074, 0.967, 6.702], [2.254, 9.289, 9.944], [6.929, 1.572, 5.182], [0.321, 5.307, 5.993], [10.465, 8.991, 0.895], [7.584, 4.497, 8.426], [5.321, 9.32, 0.599], [1.117, 5.797, 1.955], [10.798, 9.482, 7.264]], "N": [[3.973, 10.948, 1.966], [4.369, 8.558, 4.714], [8.288, 8.854, 7.284], [4.164, 7.395, 10.552], [7.386, 8.739, 1.521], [10.477, 7.507, 5.096], [2.872, 4.893, 0.348], [0.844, 10.286, 5.101], [6.873, 9.633, 9.777], [7.793, 7.476, 4.646], [9.173, 0.449, 6.213], [7.428, 4.35, 3.63], [2.27, 6.728, 5.116], [5.192, 8.61, 7.504], [6.397, 0.334, 7.414], [1.169, 10.771, 0.592], [5.227, 3.071, 1.351], [2.456, 2.48, 2.461], [6.754, 0.753, 0.9], [4.386, 4.52, 3.866], [6.481, 10.328, 4.199], [1.404, 4.395, 8.27], [3.298, 6.554, 7.864]], "O": [[9.664, 6.791, 2.171], [7.894, 3.803, 0.555], [6.558, 2.448, 9.549], [3.144, 1.817, 0.023], [2.063, 9.287, 7.527], [3.873, 0.254, 5.701], [8.506, 1.208, 3.457], [0.872, 6.878, 10.267], [8.866, 0.329, 9.13], [5.23, 4.964, 8.672], [9.302, 10.966, 0.558], [9.579, 3.488, 7.428], [3.281, 6.905, 2.225], [11.064, 1.601, 3.003], [5.687, 5.845, 1.612], [0.088, 2.144, 5.447], [3.994, 2.07, 8.199], [11.073, 9.609, 9.524], [9.73, 5.11, 9.75], [1.893, 0.443, 9.111], [0.938, 8.068, 2.406], [0.286, 4.341, 3.644], [10.924, 2.517, 10.837], [7.155, 6.739, 9.261], [9.589, 9.596, 3.272], [10.375, 6.987, 7.668], [4.351, 10.691, 9.622], [6.172, 3.145, 6.837], [5.594, 6.262, 5.574], [5.054, 1.664, 3.684], [9.256, 7.793, 10.209], [11.051, 1.56, 8.216], [8.285, 5.645, 6.414], [2.51, 2.885, 5.143]], "Zr": [[1.081, 8.384, 4.326], [7.789, 10.447, 2.465], [10.869, 3.511, 9.107], [6.385, 8.666, 5.557], [2.378, 5.679, 9.513], [10.323, 0.321, 4.343], [4.408, 10.526, 4.025], [11.0, 0.563, 10.225]]}}, "run_times": ["melt and quench on the learned potential PET-MAD-S 1.6 (with VASP's single points, to correct its pressure), 6 runs (97 to 99 atoms): 6,100 to 9,700 s each on 4 vCPUs (AMD EPYC).", "r²SCAN+rVV10 relaxation in VASP, 6 runs (97 to 99 atoms): 439 to 1,741 s each on 16 vCPUs (AMD EPYC, Intel Xeon).", "r²SCAN response to a field in VASP, 4 runs (97 to 99 atoms): 1,898 to 3,026 s each on 16 vCPUs (AMD EPYC, Intel Xeon).", "r²SCAN+rVV10 force constants in VASP, 4 runs (97 to 99 atoms): 547 to 965 s each on 16 vCPUs (AMD EPYC, Intel Xeon).", "r²SCAN+rVV10 elastic constants in VASP, 6 runs (97 to 99 atoms): 1,087 to 2,266 s each on 16 vCPUs (AMD EPYC, Intel Xeon).", "HSE06 levels in VASP, 4 runs (97 to 99 atoms): 267 to 343 s each on 16 vCPUs (AMD EPYC, Intel Xeon).", "r²SCAN optical spectrum in VASP, 4 runs (97 to 99 atoms): 847 to 1,035 s each on 16 vCPUs (AMD EPYC, Intel Xeon)."]}